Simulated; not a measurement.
{"formula": "CrAlSi", "space_group": "Cm", "property": "relaxed structure and formation energy", "method": {"name": "r²SCAN", "program": "dft", "known_error": "On magnetic metals in our tests, it missed measured formation enthalpies by 0.08 eV per atom and volumes by 2% on average. Its competing phases and elements may have used any of our builds. Put on one zero, their energies agreed within 0.13 meV per atom in nine of ten, but about one magnetic run in fifty ended in another state."}, "notes": ["A learned potential took the relaxation's first steps, and DFT finished it. No distortion of lower symmetry was looked for, except any that an order of spins or orbitals brings, so the crystal may be unstable against one.", "The hull is built from a list of measured and predicted phases of these elements, in the same method. Most of those were relaxed by a learned potential and then loosely by DFT, which in a few left the potential's cell as it was.", "In our tests the cohesive energies of 22 transition metals missed by 0.4 eV per atom on average, and a compound carries its elements' errors in proportion.", "The states at the Fermi level are averaged over about 0.1 eV.", "A label such as Cr1 counts that element's sites, in the structure's order.", "The crystal's structure is within 0.1 Å of space group Imm2.", "The formation energy is relative to antiferromagnetic bcc Cr, fcc Al and diamond Si.", "r²SCAN puts the magnetic metals Cr, Fe and Co too low in energy beside many of their compounds, so one that has been made can seem unstable, most of all where that element is among its competing phases. In our tests, the formation energies of CoSb, Co₂P, Zr₂Co, HfCo₂, FeGe, FeSi and Cr₃Si lay about 0.1 to 0.2 eV per atom above measured ones, but those of Pt's alloys with Cr or Fe (CrPt₃, FePt, FePt₃ and Fe₃Pt) lay about as far below.", "r²SCAN can give a metal moments that are too large, or that the real one lacks, and can choose the wrong order."], "caution": "Some of these results are doubtful; see the notes after them.", "structure": {"cell": {"a": 8.732, "b": 2.952, "c": 6.365, "beta": 111.39}, "sites": [["Cr", "2a", 0, 0, 0], ["Cr", "2a", 0.0014, 0, 0.505], ["Al", "2a", 0.3269, 0, 0.6646], ["Al", "2a", 0.3281, 0, 0.1674], ["Si", "2a", 0.6473, 0, 0.3249], ["Si", "2a", 0.6488, 0, 0.8278]], "relaxed_in": "r²SCAN", "before_relaxation": {"source": "a calculated one from the Alexandria database", "space_group": "I4mm", "cell": {"a": 3.08, "c": 8.169}, "sites": [["Cr", "2a", 0, 0, 0], ["Al", "2a", 0, 0, 0.3262], ["Si", "2a", 0, 0, 0.6442]]}}, "values": {"formation_energy_eV_per_atom": -0.147, "energy_above_hull_meV_per_atom": 92, "cohesive_energy_eV_per_atom": 4.06, "band_gap_eV": 0.0, "states_at_fermi_level_per_eV_per_atom": 0.27, "unenhanced_sommerfeld_coefficient_mJ_per_K2_per_mol_of_atoms": 0.63, "density_g_per_cm3": 4.65, "volume_Å3_per_atom": 12.73, "magnetic_order": "antiferromagnetic", "kind_of_order_is_decided_in_this_method": true, "net_moment_μB_per_formula_unit": 0.0, "dimensions_of_bonding": 3, "is_polar": true, "nearest_neighbours_Å": {"Cr–Si": 2.47, "Cr–Al": 2.58}, "neighbours": {"Cr1": "5 Si (2 at 2.47, 2 at 2.48 and 1 at 2.86 Å), 5 Al (2 at 2.58, 2 at 2.59 and 1 at 2.67 Å) and 2 Cr at 2.95 Å", "Cr2": "5 Si (2 at 2.48, 2 at 2.49 and 1 at 2.88 Å), 5 Al (2 at 2.58, 2 at 2.59 and 1 at 2.65 Å) and 2 Cr at 2.95 Å", "Al1": "5 Cr (4 at 2.58 and 1 at 2.65 Å), 5 Si at 2.62 Å and 2 Al at 2.95 Å", "Al2": "5 Cr (4 at 2.59 and 1 at 2.67 Å), 5 Si (1 at 2.60 and 4 at 2.61 Å) and 2 Al at 2.95 Å", "Si1": "5 Cr (2 at 2.48, 2 at 2.49 and 1 at 2.88 Å), 5 Al (1 at 2.60, 2 at 2.61 and 2 at 2.62 Å) and 2 Si at 2.95 Å", "Si2": "5 Cr (2 at 2.47, 2 at 2.48 and 1 at 2.86 Å), 5 Al (2 at 2.61 and 3 at 2.62 Å) and 2 Si at 2.95 Å"}, "lowest_mixture_of_other_formulas": [{"formula": "CrSi2", "space_group": "I4/mmm", "share_of_atoms": 0.5, "formation_energy_eV_per_atom": -0.267, "structure_is_from": "the Materials Project"}, {"formula": "CrAl3", "space_group": "I4/mmm", "share_of_atoms": 0.333, "formation_energy_eV_per_atom": -0.201, "structure_is_from": "the Materials Project"}, {"formula": "CrAl", "space_group": "Pm-3m", "share_of_atoms": 0.167, "formation_energy_eV_per_atom": -0.232, "structure_is_by_analogy": true}], "energy_above_that_mixture_meV_per_atom": 92}, "notes_on_the_results": {"notes": ["The crystal's relaxation began in space group I4mm with 3 atoms in the primitive cell, and didn't keep that symmetry.", "Another structure of this formula, one from Alexandria in space group Fdd2, lies 29 meV per atom below the crystal. That structure has a formation energy of −0.176 eV per atom and 12.7 Å³ per atom, and is listed with 6 atoms in its primitive cell. On its own mesh of k-points, that structure's gap is zero in r²SCAN.", "The CrSi₂ in the mixture lies 21 meV per atom below a measured form, which is in space group P6_422 (COD 1532201).", "Against the structure on which the magnetic orders were first compared, the lowest one's relaxation strains the crystal by up to 3.9%.", "Its electrons could fill whole bands, but these overlap the next by at least 1.70 eV."]}, "run_times": {"relaxation_and_ground_state": ["The learned potential PET-OMat, first guess at the structure, which DFT may not use (3 atoms): 8 s on 4 vCPUs (Intel Xeon).", "r²SCAN single point, 16 runs: from 5 s (3 atoms, 243 k-points, spin-polarised) to 21 s (6 atoms, 588 k-points, spin-polarised, light settings) on 4 vCPUs (Intel Xeon), summing to 3.5 min.", "r²SCAN single point, 8 runs (spin-polarised): from 6 s (6 atoms, 1,152 k-points) to 54 s (12 atoms, 1,600 k-points) on 16 vCPUs, summing to 2.8 min.", "r²SCAN relaxation (3 atoms, 972 k-points, spin-polarised, 6 steps): 14 s on 4 vCPUs (Intel Xeon).", "r²SCAN relaxation, 9 runs (spin-polarised): from 11 s (6 atoms, 1,152 k-points, 4 steps) to 85 s (12 atoms, 1,600 k-points, 5 steps) on 16 vCPUs, summing to 3.7 min.", "r²SCAN single point with band energies (12 atoms, 1,600 k-points, bands at 462 k-points, spin-polarised): 2.1 min on 16 vCPUs (Intel Xeon).", "Together these used 2.5 vCPU-hours."]}}